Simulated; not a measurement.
{"formula": "Pt3Sn2Ge2", "space_group": "C2/m", "property": "plasma frequency and Fermi velocity", "method": {"name": "r²SCAN", "program": "The DFT code and BoltzTraP2 26.3.1", "known_error": "In our tests on 28 metals, its plasma frequencies missed the measured ones by 13% in the median and were mostly too high, most of all in the magnets Fe and FeSn, at 1.7 and 2.6 times the measured."}, "notes": ["BoltzTraP2 interpolated the bands from 1130 irreducible k-points. The sums over the Fermi surface are at 300 K, without spin–orbit coupling. The plasma frequency is Drude's, unscreened. All electrons are taken to have one mean free path λ, which isn't calculated. Correlations that make electrons heavier are left out."], "structure": {"cell": {"a": 12.631, "b": 3.913, "c": 6.377, "beta": 117.51}, "sites": [["Pt", "2a", 0, 0, 0], ["Pt", "4i", 0.2489, 0, 0.2205], ["Sn", "4i", 0.1179, 0, 0.4864], ["Ge", "4i", 0.3816, 0, 0.0364]], "relaxed_in": "r²SCAN", "starting_structure": "a calculated one from the Alexandria database"}, "values": {"plasma_frequency_eV": 5.45, "rms_fermi_velocity_1e5_m_per_s": 8.28, "resistivity_times_mean_free_path_1e-16_ohm_m2": 14.8, "lowest_plasma_frequency_eV": 4.06, "highest_plasma_frequency_eV": 6.63, "resistivity_times_mean_free_path_along_best_axis_1e-16_ohm_m2": 10.5, "resistivity_times_mean_free_path_along_worst_axis_1e-16_ohm_m2": 24.3}, "ground_state": {"method": "r²SCAN", "program": "dft", "energy_above_hull_meV_per_atom": 63, "magnetic_order": "none"}, "notes_on_the_results": {"notes": ["The plasma frequency is 6.63 eV along b, 5.35 at 21° from [10−1] and 4.06 at 19° from [101], with a root mean square of 5.45. On their own k-mesh, these sums have 0.33 states per eV and atom at the Fermi level.", "The resistivity times λ is 10.5 × 10⁻¹⁶ Ω m² along b, 14.9 at 18° from c and 24.3 at 18° from the normal to the bc plane, with a harmonic mean of 14.8."]}, "run_times": {"this_property": ["r²SCAN single point with band energies, 5 runs (7 atoms, 320 k-points): from 9 s (bands at 152 k-points) to 32 s (bands at 320 k-points) on 16 vCPUs (AMD EPYC), summing to 96 s.", "BoltzTraP2, band interpolation and Boltzmann transport, 3 runs (7 atoms, 6 bands): from 8 s (152 irreducible k-points) to 12 s (1,130 irreducible k-points) on 4 vCPUs (AMD EPYC), summing to 29 s.", "Together these used 28 vCPU-minutes."]}}